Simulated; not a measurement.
{"formula": "C24H18CuN2O8", "space_group": "P-1", "property": "surface energy and band edges", "of": {"face": "(1 0 1)", "terminations": ["NH (out of C5O2NH4), with C (out of C3OH) at 0.28 Å, H (out of OH2) at 0.43 Å and C at 0.59 Å beneath it as cut", "OH (out of OH2), with C2OH (out of C3OH) at 0.19 Å, C5O2H3 (out of C5O2NH4) at 0.45 Å and Cu at 1.61 Å beneath it as cut"]}, "method": {"name": "r²SCAN+rVV10 on a slab, with HSE06 for the band edges that are marked so", "program": "dft", "known_error": "Magnets with a gap are untested, and on ten faces of other crystals ionisation energies were on average 0.8 eV too low in r²SCAN and 0.4 eV off in HSE06, and up to 1.7 and 1.1 too low."}, "notes": ["The slab was started in the crystal's magnetic order, and no other was tried at the face.", "The band edges are the crystal's own, and leave out the face's states in the gap, which either side may hold.", "Layers, chains or molecules can stay where they began, with forces under the limit, so the outer atoms' moves are unsure.", "The moments are sizes, for each element's outermost atoms, however deep those lie. Each is within a sphere whose radius is about 0.4 of its atom's shortest bond, so a change in that bond at the face changes the value by that alone.", "The cut isn't flat, but goes round some atoms.", "The cut breaks 1.1 N–Cu (1.97 Å) bonds per nm², for the two new faces together.", "The slab's two sides differ, so its energy and stress are their means, and any pair of numbers is in the order of the terminations.", "The slab's atoms weren't shaken in DFT, so any distortion that orders the orbitals at the face may have been missed. In our tests with a U on six faces whose ions have a choice of orbitals, shaking lowered two surface energies, by 12 and 23%.", "The slab is bare and stoichiometric. A learned potential (PET-OMat) chose its cut, and r²SCAN+rVV10 relaxed it from the crystal's own positions, with its middle held. A reconstruction may have been missed.", "The remaining notes are on the crystal's structure and ground state.", "r²SCAN binds monovalent Cu in oxides too weakly against divalent Cu and the metal, by about 0.1 eV for each Cu atom in our test against measurement. So it makes Cu₂O unstable against CuO and Cu, though the real one is stable.", "Without a U, the gap in r²SCAN+rVV10 of a compound with moments on an open d shell can be several times too narrow.", "r²SCAN+rVV10 can choose the wrong magnetic order, or give one to a crystal that really has none."], "caution": "Some of these results are doubtful; see the notes after them.", "structure": {"cell": {"a": 6.457, "b": 8.094, "c": 10.942, "alpha": 83.37, "beta": 77.25, "gamma": 76.56}, "sites": [["N", "2i", 0.042, 0.9871, 0.1739], ["H", "2i", 0.0294, 0.2509, 0.7891], ["H", "2i", 0.074, 0.2505, 0.5604], ["H", "2i", 0.097, 0.2422, 0.3777], ["H", "2i", 0.1197, 0.2227, 0.1526], ["H", "2i", 0.2476, 0.4496, 1.0032], ["H", "2i", 0.387, 0.0305, 0.8925], ["H", "2i", 0.387, 0.6226, 0.4413], ["H", "2i", 0.4757, 0.2225, 0.3169], ["H", "2i", 0.4839, 0.87, 0.3043], ["Cu", "1a", 0, 0, 0], ["C", "2i", 0.0078, 0.9972, 0.4319], ["C", "2i", 0.0068, 0.1434, 0.747], ["C", "2i", 0.0286, 0.1421, 0.6186], ["C", "2i", 0.063, 0.1307, 0.3472], ["C", "2i", 0.0781, 0.1214, 0.2204], ["C", "2i", 0.3307, 0.4316, 0.9067], ["C", "2i", 0.3309, 0.7424, 0.88], ["C", "2i", 0.3823, 0.2718, 0.8599], ["C", "2i", 0.3892, 0.5714, 0.8308], ["C", "2i", 0.4626, 0.6083, 0.3433], ["C", "2i", 0.4815, 0.2539, 0.7333], ["C", "2i", 0.502, 0.4494, 0.2951], ["O", "2i", 0.1836, 0.7696, 0.9782], ["O", "2i", 0.3329, 0.1369, 0.9378], ["O", "2i", 0.4246, 0.8567, 0.8183], ["O", "2i", 0.4391, 0.319, 0.3722]], "relaxed_in": "r²SCAN+rVV10", "starting_structure": "a measured one from the Crystallography Open Database", "slab": {"atoms": 159, "thickness_A": 17.6, "surface_cell": {"a": 8.09, "b": 11.41, "gamma": 91.2}}}, "values": {"mean_surface_energy_J_per_m2": 0.21, "ionisation_energy_eV": [5.21, 5.81], "electron_affinity_eV": [4.0, 4.6], "ionisation_energy_hse06_eV": [5.72, 6.41], "electron_affinity_hse06_eV": [3.38, 4.07], "filled_surface_states_above_valence_top_eV": 0.12, "empty_surface_states_below_conduction_bottom_eV": 0.65, "mean_tensile_surface_stress_averaged_over_directions_N_per_m": 0.3, "outer_atoms_move_out_from_slab_middle_A": [{"H": 0.65, "N": 0.26}, {"O": -0.17, "H": -0.07}], "moment_within_spheres_of_topmost_atoms_μB": [{"Cu": 0.65}, {"Cu": 0.58}], "their_moment_within_spheres_in_the_crystal_μB": [{"Cu": 0.65}, {"Cu": 0.65}]}, "ground_state": {"method": "r²SCAN+rVV10", "program": "dft", "energy_above_hull_meV_per_atom": 224, "magnetic_order": "ferromagnetic", "kind_of_order_is_decided_in_this_method": false}, "notes_on_the_results": {"notes": ["Another cut of this face, which the learned potential puts about as low or lower, wasn't calculated to the end or failed a check.", "The remaining notes are on the crystal's structure and ground state.", "The magnetic order is undecided, since the lowest states are too close to rank with confidence."]}, "run_times": {"this_property": ["The learned potential PET-OMat, first guess at the structure, which DFT may not use (53 atoms): 40 s on 4 vCPUs (Intel Xeon).", "The learned potential PET-OMat, screening and relaxations of candidate slabs, 5 runs: from 9 s (at most 96 atoms) to 31 min (at most 200 atoms, 12 faces) on 16 vCPUs (AMD EPYC), summing to 49 min.", "r²SCAN+rVV10 relaxation in a fixed cell, 7 runs (spin-polarised, cell with vacuum): from 59 s (53 atoms, 6 k-points, 13 steps) to 8.9 min (106 atoms, 12 k-points, 16 steps) on 16 vCPUs, summing to 26 min.", "r²SCAN+rVV10 single point, 18 runs (spin-polarised): from 14 s (53 atoms, 24 k-points) to 8.0 min (159 atoms, 35 k-points, cell with vacuum) on 16 vCPUs, summing to 34 min.", "r²SCAN+rVV10 single point with band energies, 4 runs (spin-polarised): from 9 s (53 atoms, 18 k-points, bands at 1 k-point) to 3.1 min (159 atoms, 12 k-points, bands at 17 k-points, cell with vacuum) on 16 vCPUs (AMD EPYC), summing to 7.3 min.", "HSE06 single point with band energies (53 atoms, 18 k-points, bands at 2 k-points, spin-polarised): 80 s on 32 vCPUs (Intel Xeon).", "HSE06 single point, 2 runs (106 atoms, 4 k-points, spin-polarised, cell with vacuum): 2.6 to 3.9 min each on 16 vCPUs (AMD EPYC).", "Together these used 33 vCPU-hours.", "These runs were for 4 cuts of its faces together."]}}